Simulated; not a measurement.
{"formula": "Ba4RhAg", "space_group": "C2/c", "property": "orbital make-up of the electronic states", "method": {"name": "r²SCAN+rVV10, with Löwdin's projections of the states", "program": "our DFT code", "known_error": "In our tests on 61 crystals, our DFT code and VASP agreed within 0.05 eV on a centre and 1 point on a share nine times in ten, but another choice of orbitals often changes a share by 10 to 60% of itself, and typically moves a centre by 0.1 eV, or by 0.3 for an early metal's d and 0.7 for a metal's p."}, "notes": ["Our DFT code projects the states on free atoms' orbitals, made orthogonal by Löwdin's method, and our own script averages over energy, so counts and shares are approximate.", "A shell's centre is the mean energy of the middle 80% of its filled states, over all its element's atoms, and its marks are the means around their 10% and 90% points. Its count includes its share of the bonds, so a formally empty shell has one too.", "Energies are from the Fermi level, and states are counted down to −12 eV, or −17 for Ba 5p. A shell may have gaps between its marks, so its centre is a mean and needn't be a level. Weight in a distant band can pull a mark far out, and the centre too.", "Densities of states are of both spins, and are converged to about 5%, except beside narrow peaks and in dips. Those at the Fermi level are averaged over about 0.1 eV, so beside a steep edge they take in its tail.", "The rest of the states lies in shells that aren't named, such as most elements' outer s, or in no orbital, as between the atoms. Most metals' empty p shells aren't projected on, so their neighbours' counts and shares take in part of that weight.", "The empty d shell of Ba is projected on for the shares, and not for the counts.", "The d shell of Ba is wide enough to take in part of the neighbours' states, so its weight at the Fermi level can be too high.", "These states are calculated without spin–orbit coupling, which would split Ba 5p."], "caution": "The crystal's structure or ground state is in some doubt; see the notes after the results.", "structure": {"cell": {"a": 10.261, "b": 15.978, "c": 7.727, "beta": 129.27}, "sites": [["Ba", "8f", 0.1739, 0.2201, 0.1835], ["Ba", "8f", 0.2385, 0.0307, 0.7323], ["Rh", "4e", 0, 0.1033, 0.25], ["Ag", "4e", 0, 0.6254, 0.25]], "relaxed_in": "r²SCAN+rVV10", "starting_structure": "a calculated one from the Alexandria database"}, "values": {"filled_shells": {"Ba 5p": {"electrons_per_atom": 6.0, "centre_eV": -14.24, "lower_mark_eV": -14.6, "upper_mark_eV": -13.9}, "Rh 4d": {"electrons_per_atom": 9.1, "centre_eV": -1.97, "lower_mark_eV": -2.2, "upper_mark_eV": -1.7}, "Ag 4d": {"electrons_per_atom": 9.9, "centre_eV": -5.01, "lower_mark_eV": -5.1, "upper_mark_eV": -5.0}}, "states_at_the_fermi_level_per_eV_per_atom": 0.39, "mean_states_per_eV_per_atom_in_ranges_from_the_fermi_level": {"−1.5 to 0 eV": 0.53, "−0.3 to 0 eV": 0.56, "0 to 0.3 eV": 0.62, "0 to 1.5 eV": 1.11}, "shares_at_the_fermi_level_percent": {"Ba 5d": 70, "Rh 4d": 5, "Ag 4d": 1, "the rest": 24}, "states_at_the_fermi_level_per_eV_per_atom_of_its_element": {"Ba 5d": 0.41, "Rh 4d": 0.11, "Ag 4d": 0.012}}, "ground_state": {"method": "r²SCAN+rVV10", "program": "our DFT code", "energy_above_hull_meV_per_atom": 29, "magnetic_order": "none"}, "notes_on_the_results": {"notes": ["Within 1.5 eV of the Fermi level the density of states, per eV and atom and averaged over about 0.1 eV, is highest (1.41) at +0.80 eV. Unaveraged, it is under 0.002, as in a gap or a very light band, from about −1.23 to −0.98 eV.", "The remaining notes are on the crystal's structure and ground state.", "The crystal's relaxation moved far from the starting structure.", "The crystal's strongest bonds, judged by their lengths, formed layers before its relaxation, and now form a three-dimensional network."]}, "run_times": {"this_property": ["Our DFT code, r²SCAN+rVV10 single point with density of states, 2 runs (12 atoms, 5×5×5 k-mesh, 10×10×10 k-mesh for the density of states): 85 s to 1.7 min each on 16 vCPUs (AMD EPYC).", "Of these, the runs added for the analysis of the shells (methods run: r²SCAN+rVV10) used 27 vCPU-minutes.", "Of these, the runs added for the analysis of the Fermi level (methods run: r²SCAN+rVV10) used 23 vCPU-minutes.", "A calculation may also rest on runs that weren't added for it."]}}